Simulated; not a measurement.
{"formula": "K2TiSi6O15", "space_group": "P-1", "property": "infrared spectrum", "method": {"name": "r²SCAN, from the harmonic vibrations at Γ and the Born charges", "program": "dft", "known_error": "In our tests of r²SCAN on 200 measured infrared and Raman lines of 41 crystals, half of the frequencies were within 1.6% and nine in ten within 7%, soft ones worst, but no intensity was compared with a measurement."}, "notes": ["By symmetry, the optical modes are 33Ag, seen in Raman spectra alone; and 36Au, seen in infrared spectra alone.", "Only a few kinds of bond are examined in naming a mode's motion, so it may also stretch others.", "The lines are at their harmonic, transverse frequencies. Stability away from Γ wasn't calculated. Intensities are areas, averaged over directions and for a mole of the formula as it's written. A relative one has the largest as 100, and is null where symmetry forbids the line. Only the main shares of the kinetic energy are given.", "The remaining notes are on the crystal's structure and ground state.", "In a wide-gap oxide of Ti, V, Nb, Ta, Mo or W, the gap in r²SCAN is typically 0 to 15% below the measured edge of absorption, by our tests."], "structure": {"cell": {"a": 6.917, "b": 7.28, "c": 7.494, "alpha": 99.28, "beta": 105.72, "gamma": 112.92}, "sites": [["K", "2i", 0.288, 0.7152, 0.8166], ["Ti", "1a", 0, 0, 0], ["Si", "2i", 0.1482, 0.8334, 0.3711], ["Si", "2i", 0.3049, 0.1899, 0.7444], ["Si", "2i", 0.3128, 0.495, 0.3124], ["O", "1h", 0.5, 0.5, 0.5], ["O", "2i", 0.116, 0.2613, 0.6453], ["O", "2i", 0.1152, 0.2685, 0.1906], ["O", "2i", 0.1724, 0.9116, 0.1888], ["O", "2i", 0.2053, 0.6394, 0.3917], ["O", "2i", 0.2644, 0.105, 0.9211], ["O", "2i", 0.3036, 0.0124, 0.5803], ["O", "2i", 0.448, 0.6067, 0.1798]], "relaxed_in": "r²SCAN", "starting_structure": "a measured one from the Crystallography Open Database"}, "values": {"infrared_active_lines": 36, "strongest_line_cm-1": 961, "its_intensity_km_per_mol": 3702, "total_intensity_km_per_mol": 21578, "highest_polar_longitudinal_frequency_cm-1": 1218, "lines": [{"frequency_cm-1": 74, "symmetry": "Ag", "relative_intensity": null, "raman_active": true, "kinetic_energy": "K 93%"}, {"frequency_cm-1": 77, "symmetry": "Au", "relative_intensity": 3, "raman_active": false, "kinetic_energy": "K 78%"}, {"frequency_cm-1": 101, "symmetry": "Ag", "relative_intensity": null, "raman_active": true, "kinetic_energy": "K 49%, O 43%"}, {"frequency_cm-1": 105, "symmetry": "Au", "relative_intensity": 2, "raman_active": false, "kinetic_energy": "K 84%"}, {"frequency_cm-1": 109, "symmetry": "Ag", "relative_intensity": null, "raman_active": true, "kinetic_energy": "O 60%, Si 25%"}, {"frequency_cm-1": 117, "symmetry": "Au", "relative_intensity": 2, "raman_active": false, "kinetic_energy": "K 47%, O 40%"}, {"frequency_cm-1": 118, "symmetry": "Ag", "relative_intensity": null, "raman_active": true, "kinetic_energy": "O 52%, K 37%"}, {"frequency_cm-1": 124, "symmetry": "Ag", "relative_intensity": null, "raman_active": true, "kinetic_energy": "K 84%"}, {"frequency_cm-1": 128, "symmetry": "Au", "relative_intensity": 2, "raman_active": false, "kinetic_energy": "O 61%, K 27%"}, {"frequency_cm-1": 137, "symmetry": "Au", "relative_intensity": 0, "raman_active": false, "kinetic_energy": "O 81%"}, {"frequency_cm-1": 137, "symmetry": "Ag", "relative_intensity": null, "raman_active": true, "kinetic_energy": "O 69%, K 19%"}, {"frequency_cm-1": 159, "symmetry": "Au", "relative_intensity": 1, "raman_active": false, "kinetic_energy": "O 68%"}, {"frequency_cm-1": 169, "symmetry": "Ag", "relative_intensity": null, "raman_active": true, "kinetic_energy": "O 78%, Si 21%"}, {"frequency_cm-1": 193, "symmetry": "Au", "relative_intensity": 0, "raman_active": false, "kinetic_energy": "O 80%, Si 16%"}, {"frequency_cm-1": 222, "symmetry": "Au", "relative_intensity": 3, "raman_active": false, "kinetic_energy": "O 72%, Ti 22%"}, {"frequency_cm-1": 233, "symmetry": "Ag", "relative_intensity": null, "raman_active": true, "kinetic_energy": "O 66%, Si 33%"}, {"frequency_cm-1": 233, "symmetry": "Au", "relative_intensity": 6, "raman_active": false, "kinetic_energy": "O 59%, Si 22%, Ti 19%"}, {"frequency_cm-1": 233, "symmetry": "Ag", "relative_intensity": null, "raman_active": true, "kinetic_energy": "O 82%, Si 18%"}, {"frequency_cm-1": 253, "symmetry": "Au", "relative_intensity": 0, "raman_active": false, "kinetic_energy": "O 79%, Si 16%"}, {"frequency_cm-1": 260, "symmetry": "Ag", "relative_intensity": null, "raman_active": true, "kinetic_energy": "O 80%, Si 19%"}, {"frequency_cm-1": 271, "symmetry": "Ag", "relative_intensity": null, "raman_active": true, "kinetic_energy": "O 79%, Si 21%"}, {"frequency_cm-1": 276, "symmetry": "Au", "relative_intensity": 0, "raman_active": false, "kinetic_energy": "O 72%, Ti 18%"}, {"frequency_cm-1": 286, "symmetry": "Au", "relative_intensity": 3, "raman_active": false, "kinetic_energy": "O 68%, Si 22%"}, {"frequency_cm-1": 309, "symmetry": "Au", "relative_intensity": 8, "raman_active": false, "kinetic_energy": "O 68%, Ti 28%"}, {"frequency_cm-1": 322, "symmetry": "Au", "relative_intensity": 30, "raman_active": false, "kinetic_energy": "Ti 59%, O 38%"}, {"frequency_cm-1": 327, "symmetry": "Ag", "relative_intensity": null, "raman_active": true, "kinetic_energy": "O 78%, Si 22%"}, {"frequency_cm-1": 334, "symmetry": "Au", "relative_intensity": 5, "raman_active": false, "kinetic_energy": "O 73%, Si 21%"}, {"frequency_cm-1": 338, "symmetry": "Ag", "relative_intensity": null, "raman_active": true, "kinetic_energy": "O 75%, Si 25%"}, {"frequency_cm-1": 347, "symmetry": "Au", "relative_intensity": 3, "raman_active": false, "kinetic_energy": "O 88%"}, {"frequency_cm-1": 351, "symmetry": "Ag", "relative_intensity": null, "raman_active": true, "kinetic_energy": "O 92%"}, {"frequency_cm-1": 379, "symmetry": "Ag", "relative_intensity": null, "raman_active": true, "kinetic_energy": "O 63%, Si 37%"}, {"frequency_cm-1": 381, "symmetry": "Au", "relative_intensity": 15, "raman_active": false, "kinetic_energy": "O 83%"}, {"frequency_cm-1": 388, "symmetry": "Ag", "relative_intensity": null, "raman_active": true, "kinetic_energy": "O 81%, Si 19%"}, {"frequency_cm-1": 407, "symmetry": "Ag", "relative_intensity": null, "raman_active": true, "kinetic_energy": "O 75%, Si 25%"}, {"frequency_cm-1": 425, "symmetry": "Au", "relative_intensity": 12, "raman_active": false, "kinetic_energy": "O 62%, Si 34%"}, {"frequency_cm-1": 425, "symmetry": "Au", "relative_intensity": 7, "raman_active": false, "kinetic_energy": "O 85%"}, {"frequency_cm-1": 428, "symmetry": "Au", "relative_intensity": 21, "raman_active": false, "kinetic_energy": "O 72%, Si 27%"}, {"frequency_cm-1": 441, "symmetry": "Ag", "relative_intensity": null, "raman_active": true, "kinetic_energy": "O 71%, Si 29%"}, {"frequency_cm-1": 460, "symmetry": "Ag", "relative_intensity": null, "raman_active": true, "kinetic_energy": "O 91%"}, {"frequency_cm-1": 470, "symmetry": "Au", "relative_intensity": 10, "raman_active": false, "kinetic_energy": "O 88%"}, {"frequency_cm-1": 492, "symmetry": "Au", "relative_intensity": 16, "raman_active": false, "kinetic_energy": "O 47%, Si 32%, Ti 21%"}, {"frequency_cm-1": 509, "symmetry": "Au", "relative_intensity": 14, "raman_active": false, "kinetic_energy": "O 50%, Si 33%, Ti 16%"}, {"frequency_cm-1": 523, "symmetry": "Ag", "relative_intensity": null, "raman_active": true, "kinetic_energy": "O 73%, Si 27%"}, {"frequency_cm-1": 531, "symmetry": "Ag", "relative_intensity": null, "raman_active": true, "kinetic_energy": "O 82%, Si 18%"}, {"frequency_cm-1": 560, "symmetry": "Au", "relative_intensity": 13, "raman_active": false, "kinetic_energy": "O 61%, Si 26%"}, {"frequency_cm-1": 617, "symmetry": "Ag", "relative_intensity": null, "raman_active": true, "kinetic_energy": "O 57%, Si 43%"}, {"frequency_cm-1": 630, "symmetry": "Ag", "relative_intensity": null, "raman_active": true, "kinetic_energy": "Si 63%, O 37%"}, {"frequency_cm-1": 649, "symmetry": "Au", "relative_intensity": 5, "raman_active": false, "kinetic_energy": "Si 50%, O 48%"}, {"frequency_cm-1": 665, "symmetry": "Au", "relative_intensity": 12, "raman_active": false, "kinetic_energy": "O 52%, Si 43%"}, {"frequency_cm-1": 727, "symmetry": "Ag", "relative_intensity": null, "raman_active": true, "kinetic_energy": "Si 72%, O 28%"}, {"frequency_cm-1": 754, "symmetry": "Au", "relative_intensity": 1, "raman_active": false, "kinetic_energy": "Si 63%, O 36%", "motion": "stretches Si–O"}, {"frequency_cm-1": 774, "symmetry": "Au", "relative_intensity": 15, "raman_active": false, "kinetic_energy": "Si 73%, O 27%", "motion": "stretches Si–O"}, {"frequency_cm-1": 798, "symmetry": "Ag", "relative_intensity": null, "raman_active": true, "kinetic_energy": "Si 71%, O 29%", "motion": "stretches Si–O"}, {"frequency_cm-1": 814, "symmetry": "Ag", "relative_intensity": null, "raman_active": true, "kinetic_energy": "Si 72%, O 28%", "motion": "stretches Si–O"}, {"frequency_cm-1": 961, "symmetry": "Au", "relative_intensity": 100, "raman_active": false, "kinetic_energy": "O 62%, Si 38%", "motion": "stretches Si–O"}, {"frequency_cm-1": 971, "symmetry": "Ag", "relative_intensity": null, "raman_active": true, "kinetic_energy": "O 65%, Si 35%", "motion": "stretches Si–O"}, {"frequency_cm-1": 982, "symmetry": "Ag", "relative_intensity": null, "raman_active": true, "kinetic_energy": "O 72%, Si 28%", "motion": "stretches Si–O"}, {"frequency_cm-1": 984, "symmetry": "Au", "relative_intensity": 44, "raman_active": false, "kinetic_energy": "O 74%, Si 26%", "motion": "stretches Si–O"}, {"frequency_cm-1": 994, "symmetry": "Au", "relative_intensity": 60, "raman_active": false, "kinetic_energy": "O 63%, Si 37%", "motion": "stretches Si–O"}, {"frequency_cm-1": 1002, "symmetry": "Ag", "relative_intensity": null, "raman_active": true, "kinetic_energy": "O 65%, Si 35%", "motion": "stretches Si–O"}, {"frequency_cm-1": 1008, "symmetry": "Au", "relative_intensity": 59, "raman_active": false, "kinetic_energy": "O 64%, Si 36%", "motion": "stretches Si–O"}, {"frequency_cm-1": 1008, "symmetry": "Ag", "relative_intensity": null, "raman_active": true, "kinetic_energy": "O 78%, Si 22%", "motion": "stretches Si–O"}, {"frequency_cm-1": 1027, "symmetry": "Au", "relative_intensity": 68, "raman_active": false, "kinetic_energy": "O 75%, Si 25%", "motion": "stretches Si–O"}, {"frequency_cm-1": 1072, "symmetry": "Ag", "relative_intensity": null, "raman_active": true, "kinetic_energy": "O 82%, Si 18%", "motion": "stretches Si–O"}, {"frequency_cm-1": 1073, "symmetry": "Au", "relative_intensity": 11, "raman_active": false, "kinetic_energy": "O 80%, Si 20%", "motion": "stretches Si–O"}, {"frequency_cm-1": 1119, "symmetry": "Au", "relative_intensity": 10, "raman_active": false, "kinetic_energy": "O 81%, Si 18%", "motion": "stretches Si–O"}, {"frequency_cm-1": 1120, "symmetry": "Ag", "relative_intensity": null, "raman_active": true, "kinetic_energy": "O 82%, Si 18%", "motion": "stretches Si–O"}, {"frequency_cm-1": 1147, "symmetry": "Ag", "relative_intensity": null, "raman_active": true, "kinetic_energy": "O 68%, Si 32%", "motion": "stretches Si–O"}, {"frequency_cm-1": 1162, "symmetry": "Au", "relative_intensity": 20, "raman_active": false, "kinetic_energy": "O 84%, Si 16%", "motion": "stretches Si–O"}]}, "ground_state": {"method": "r²SCAN", "program": "dft", "energy_above_hull_meV_per_atom": 0, "magnetic_order": "none"}, "notes_on_the_results": {"notes": ["The Born charges, as means over directions and each element's atoms, are 1.22 for K, 5.09 for Ti, 3.43 for Si and −1.88 for O. A line's dipole needn't follow from the mean Born charges, since their principal values run from 2.65 to 4.29 for Si and from −3.86 to −1.04 for O."]}, "run_times": {"this_property": ["r²SCAN DFPT Γ-point phonons, permittivity and Born charges with their ground state (24 atoms, 36 k-points, further k-points of its own for the field's response): 99 s on 16 vCPUs (Intel Xeon)."]}}